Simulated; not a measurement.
{"formula": "CsLi2AcBi2", "space_group": "P-3m1", "property": "electric field gradients and quadrupole couplings", "method": {"name": "r²SCAN+rVV10", "program": "dft", "known_error": "In our tests on 74 crystals, 83 quadrupole couplings of various elements lay typically 10% from the measured ones, and within 25% four times in five, though small ones can be far off."}, "notes": ["The gradients are for atoms at rest. Vzz is the tensor's principal value of largest size. A coupling is the size of eQVzz/h, for the isotope's tabulated quadrupole moment Q (Stone, IAEA, INDC(NDS)-0833, 2021, and for Bi arXiv:2503.19488). The gradients are calculated with harder PAW data than usual, which can change the gradients at elements other than Bi by about a tenth.", "Spin–orbit coupling is left out, which can move the gradients at and beside Bi. In our tests it moved some heavy elements' by next to nothing, and Bi's in Bi₂Se₃ by over half.", "The remaining notes are on the crystal's structure and ground state.", "The ground state's two gaps alone don't show whether spin–orbit coupling has inverted the bands.", "Without spin–orbit coupling, the gap in r²SCAN+rVV10 of a compound of Pb, Bi or Po can be far wider than the real one, as it is in PbTe and Bi₂Te₃.", "With spin–orbit coupling a gap in r²SCAN+rVV10 is usually too narrow, unless the bands are inverted, so it needn't be nearer the real one than the gap without."], "structure": {"cell": {"a": 4.924, "c": 9.961}, "sites": [["Cs", "1a", 0, 0, 0], ["Li", "2d", "1/3", "2/3", 0.2743], ["Ac", "1b", 0, 0, 0.5], ["Bi", "2d", "1/3", "2/3", 0.7039]], "relaxed_in": "r²SCAN+rVV10", "starting_structure": "a calculated one from the Alexandria database"}, "values": {"sites": {"Cs": {"Vzz_1e21_V_per_m2": -8.47, "asymmetry": 0.0, "isotope": "133Cs", "quadrupole_coupling_size_MHz": 0.703, "highest_NQR_line_MHz": 0.151}, "Li": {"Vzz_1e21_V_per_m2": 0.22, "asymmetry": 0.0, "isotope": "7Li", "quadrupole_coupling_size_MHz": 0.214, "highest_NQR_line_MHz": 0.107}, "Ac": {"Vzz_1e21_V_per_m2": 1.27, "asymmetry": 0.0}, "Bi": {"Vzz_1e21_V_per_m2": 4.76, "asymmetry": 0.0, "Vzz_axis": "along c", "isotope": "209Bi", "quadrupole_coupling_size_MHz": 48.6, "highest_NQR_line_MHz": 8.1}}}, "ground_state": {"method": "r²SCAN+rVV10", "program": "dft", "energy_above_hull_meV_per_atom": 0, "magnetic_order": "none"}, "notes_on_the_results": {"notes": ["By Löwdin's projections, Bi's p orbital along the axis of Vzz holds 1.36 electrons, and the two across it 1.38 each on average. These counts move charge from anions to cations, so they compare only between sites with like neighbours, and to about 0.03 electron. In our tests an imbalance of under 0.2 electron followed the gradient poorly."]}, "run_times": {"this_property": ["r²SCAN+rVV10 single point with electric field gradients (6 atoms, 243 k-points, 800 eV cutoff): 49 s on 4 vCPUs (Intel Xeon).", "r²SCAN+rVV10 single point (6 atoms, 243 k-points): 38 s on 4 vCPUs (Intel Xeon).", "Together these used 5.8 vCPU-minutes."]}}